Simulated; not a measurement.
{"formula": "ZrFeZn4", "space_group": "F-43m", "property": "electric field gradients and quadrupole couplings", "method": {"name": "r²SCAN", "program": "dft", "known_error": "In our tests on 74 crystals, none a known magnet or with a U, 83 quadrupole couplings lay typically 10% from the measured ones, but small ones can be far off, and in four salts with nearly degenerate d orbitals Fe's Mössbauer splittings were mostly 1.6 to 3 times too large."}, "notes": ["The gradients are for atoms at rest. Vzz is the tensor's principal value of largest size. A coupling is the size of eQVzz/h, for the isotope's tabulated quadrupole moment Q (Stone, IAEA, INDC(NDS)-0833, 2021).", "The remaining notes are on the crystal's structure and ground state.", "r²SCAN puts the magnetic metals Cr, Fe and Co too low in energy beside many of their compounds, so one that has been made can seem unstable, most of all where that element is among its competing phases.", "r²SCAN can give a metal moments that are too large, or that the real one lacks, and can choose the wrong order."], "caution": "Some of these results are doubtful; see the notes after them.", "values": {"sites": {"Zr": {"Vzz_1e21_V_per_m2": -0.47, "asymmetry": 0.0, "isotope": "91Zr", "quadrupole_coupling_size_MHz": 2.02, "highest_NQR_line_MHz": 0.606}, "Fe": {"Vzz_1e21_V_per_m2": -0.18, "asymmetry": 0.0}, "Zn": {"Vzz_1e21_V_per_m2": -0.59, "asymmetry": 0.1, "isotope": "67Zn", "quadrupole_coupling_size_MHz": 1.75, "highest_NQR_line_MHz": 0.524}}}, "structure": {"cell": {"a": 7.068}, "sites": [["Zr", "4a", 0, 0, 0], ["Fe", "4c", 0.25, 0.25, 0.25], ["Zn", "16e", 0.6245, 0.6245, 0.6245]], "relaxed_in": "r²SCAN", "starting_structure": "a calculated one from the Alexandria database"}, "ground_state": {"method": "r²SCAN", "program": "dft", "energy_above_hull_meV_per_atom": 114, "magnetic_order": "antiferromagnetic"}, "notes_on_the_results": {"notes": ["At Zn, a coarser mesh of k-points changes the gradient by 9%.", "Among the atoms of Zn, Vzz lies along 4 different directions.", "At Zr and Fe, a coarser mesh of k-points may change the gradient by up to a quarter, or by 0.04 × 10²¹ V/m² where it is small.", "The gradients are those of the magnetic state, whose order, uneven filling of the orbitals or slight distortion can give a site a gradient or an asymmetry that the structure's symmetry forbids. Where it makes a site's atoms differ, the largest is given. Vzz runs from −0.59 to −0.11 at Zn. An NQR line leaves out the hyperfine field of that order, which would split it.", "The remaining notes are on the crystal's structure and ground state.", "In its magnetic order, a distortion strains the crystal by up to 0.5%, which is averaged out in the structure that is given."]}, "run_times": {"this_property": ["r²SCAN single point with electric field gradients, 2 runs (12 atoms, spin-polarised): 28 s (500 k-points) and 92 s (1,323 k-points) on 16 vCPUs (Intel Xeon)."]}}